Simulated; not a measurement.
{"formula": "V4AuGaN2", "space_group": "P-6m2", "property": "Mössbauer parameters", "of": {"nucleus": "197Au"}, "method": {"name": "r²SCAN", "program": "dft", "known_error": "Those of linear gold(I) were 11 to 38% too small, and those of square-planar gold(III) up to 1.9 mm/s off, most of all where the measured one is near zero. These runs use the DFT code's usual PAW data, as the ground state did."}, "notes": ["The hyperfine field rests on the calculated magnetic order, leaves out its orbital and dipolar parts, which can be as large, and isn't given as a value. It has hardly been tested at this nucleus, and may be several times off.", "Spin–orbit coupling is left out, which can move the gradients at and beside Au. In our tests it moved some heavy elements' by next to nothing, and Bi's in Bi₂Se₃ by over half.", "The gradients are those of the magnetic state, whose order, uneven filling of the orbitals or slight distortion can give a site a gradient or an asymmetry that the structure's symmetry forbids.", "The line was fitted to shifts from −1.47 to +2.45 mm/s, so one outside that range may be further off.", "The remaining notes are on the crystal's structure and ground state.", "r²SCAN can give a metal moments that are too large, or that the real one lacks, and can choose the wrong order."], "structure": {"cell": {"a": 2.946, "c": 12.829}, "sites": [["V", "2g", 0, 0, 0.3363], ["V", "2h", "1/3", "2/3", 0.1741], ["Au", "1a", 0, 0, 0], ["Ga", "1d", "1/3", "2/3", 0.5], ["N", "2i", "2/3", "1/3", 0.2539]], "relaxed_in": "r²SCAN", "starting_structure": "a calculated one from the Open Quantum Materials Database"}, "values": {"sites": {"Au": {"isomer_shift_mm_per_s": null, "quadrupole_splitting_mm_per_s": -1.95, "Vzz_1e21_V_per_m2": -18.4, "asymmetry": 0, "Vzz_axis": "along c", "contact_hyperfine_field_T": null}}}, "ground_state": {"method": "r²SCAN", "program": "dft", "energy_above_hull_meV_per_atom": 74, "magnetic_order": "ferrimagnetic", "kind_of_order_is_decided_in_this_method": false}, "notes_on_the_results": {"notes": ["The parameters are for atoms at rest. Velocities are for the γ ray of 77.3 keV. The splitting has the sign of eQVzz, for the ground level's tabulated quadrupole moment Q of +547 mb (Stone, IAEA, INDC(NDS)-0833, 2021).", "At Au the isomer shift comes out as +2.65 mm/s.", "At Au the calculation gives a contact hyperfine field of +5.2 T, counted as positive along the crystal's net spin moment.", "By Löwdin's projections in the DFT code, Au's d orbitals hold 9.62 electrons, and dxy + dx²−y² − (dxz + dyz)/2 − dz² is +0.09, with z along the axis of Vzz. These counts move charge from anions to cations, so they compare only between sites with like neighbours, and to about 0.03 electron. A positive imbalance makes Vzz more positive, but uneven p orbitals, which aren't counted, often outweigh it.", "The isomer shift is against a source in Pt, from the density at the nucleus by a straight line that is fitted to the measured shifts of 12 sites. It misses those by nearly a fifth of their range, so the shift isn't given as a value."]}, "run_times": {"this_property": ["r²SCAN single point with electric field gradients (8 atoms, 5,488 k-points, spin-polarised): 3.3 min on 4 vCPUs (Intel Xeon).", "r²SCAN single point with electric field gradients on a coarser k-mesh as a check (8 atoms, 2,420 k-points, spin-polarised): 3.8 min on 4 vCPUs (Intel Xeon).", "r²SCAN single point (8 atoms, 1,156 k-points, spin-polarised): 3.1 min on 4 vCPUs (Intel Xeon).", "Together these used 41 vCPU-minutes."]}}